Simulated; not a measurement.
{"formula": "BaMg2(AsO4)2", "space_group": "R-3", "property": "effective masses", "method": {"name": "r²SCAN without spin–orbit coupling or phonons, as the bare bands' conductivity masses, averaged over each edge's carriers at 300 K", "program": "The DFT code and BoltzTraP2 26.3.1", "known_error": "We have no test on bands as narrow as its holes', whose masses depend strongly on the functional, and whose real carriers often hop as small polarons, while in our tests the electrons' masses of 12 semiconductors were 8% off HSE06's."}, "notes": ["A carrier's mass is the harmonic mean over directions.", "The distance to the next band is the least at one k-point, among the states within 0.1 eV of the edge.", "The remaining notes are on the crystal's structure and ground state.", "The gap in r²SCAN is typically 20 to 30% too narrow, by our tests."], "values": {"electron_mass_mₑ": 0.46, "electron_masses_by_direction_mₑ": {"in the ab plane": 0.44, "along c": 0.51}, "electron_density_of_states_mass_mₑ": 0.45, "effective_density_of_conduction_states_at_300_K_per_cm3": 7.7e+18, "conduction_bottom_at": "Γ", "distance_to_the_next_conduction_band_eV": 1.66, "hole_mass_mₑ": 3.2, "hole_masses_by_direction_mₑ": {"in the ab plane": 3.2, "along c": 3.1}, "hole_density_of_states_mass_mₑ": 5.1, "effective_density_of_valence_states_at_300_K_per_cm3": 2.9e+20, "valence_top_at": "Γ", "distance_to_the_next_valence_band_eV": 0.0}, "structure": {"cell": {"a": 5.004, "c": 23.409}, "sites": [["Ba", "3a", 0, 0, 0], ["Mg", "6c", 0, 0, 0.1702], ["As", "6c", 0, 0, 0.4262], ["O", "6c", 0, 0, 0.3553], ["O", "18f", 0.0047, 0.3499, 0.2171]], "relaxed_in": "r²SCAN", "starting_structure": "a calculated one, made by putting other elements into a structure from the Materials Project or the Crystallography Open Database and relaxing it with the learned potential PET-OMat"}, "ground_state": {"method": "r²SCAN", "program": "dft", "energy_above_hull_meV_per_atom": 0, "magnetic_order": "none"}, "notes_on_the_results": {"notes": ["Two bands meet at the valence top."]}, "run_times": {"this_property": ["r²SCAN single point with band energies, 2 runs (13 atoms, 64 k-points): 14 s (bands at 56 k-points) and 20 s (bands at 73 k-points) on 4 vCPUs (AMD EPYC).", "r²SCAN single point with band energies, 3 runs (13 atoms, 64 k-points): from 10 s to 16 s (both of those: bands at 320 k-points) on 16 vCPUs (AMD EPYC), summing to 40 s.", "BoltzTraP2, band interpolation and Boltzmann transport (13 atoms, 5 bands, 392 irreducible k-points): 7 s on 4 vCPUs (AMD EPYC).", "Together these used 13 vCPU-minutes."]}}